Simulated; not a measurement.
{"formula": "ZnSnSbAs", "space_group": "R3m", "property": "spin–orbit splittings at the band edges", "method": {"name": "r²SCAN with spin–orbit coupling", "program": "dft", "known_error": "In our tests on 11 semiconductors with no atom heavier than tellurium, r²SCAN's split-off energies were typically 5% under the measured ones (in Carrier and Wei, arXiv:cond-mat/0403409), while its gaps are usually too narrow, and its spin splittings have had only one test against measurement (Sakano et al., arXiv:1205.3005)."}, "notes": ["The bands, and so the gap, were made self-consistent with spin–orbit coupling, with no atom moved.", "The remaining notes are on the crystal's structure and ground state.", "With spin–orbit coupling a gap in r²SCAN+rVV10 is usually too narrow, so it needn't be nearer the real one than the gap without."], "caution": "The crystal's structure or ground state is in some doubt; see the notes after the results.", "values": {"r²SCAN_gap_without_the_coupling_eV": 0.13, "r²SCAN_gap_with_the_coupling_eV": 0.0}, "structure": {"cell": {"a": 4.262, "c": 21.247}, "sites": [["Zn", "3a", 0, 0, 0], ["Sn", "3a", 0, 0, 0.4716], ["Sb", "3a", 0, 0, 0.8685], ["As", "3a", 0, 0, 0.3502]], "relaxed_in": "r²SCAN+rVV10", "starting_structure": "a calculated one from the Alexandria database"}, "ground_state": {"method": "r²SCAN+rVV10", "program": "dft", "energy_above_hull_meV_per_atom": 40, "magnetic_order": "none"}, "notes_on_the_results": {"notes": ["With the coupling any gap is under 0.05 eV in this functional, so there are no band edges to tell of.", "HSE06 with the coupling keeps a gap, of 0.24 eV.", "The remaining notes are on the crystal's structure and ground state.", "In r²SCAN+rVV10, a gap as narrow as this crystal's is often half the real one, or less."]}, "run_times": {"this_property": ["r²SCAN single point, 2 runs (4 atoms): 7 s (108 k-points) and 15 s (392 k-points) on 4 vCPUs (AMD EPYC).", "r²SCAN single point with band energies, 4 runs (4 atoms, 242 k-points): from 8 s (bands at 12 k-points) to 22 s (bands at 150 k-points) on 4 vCPUs, summing to 55 s.", "r²SCAN+SOC single point with band energies (4 atoms, 196 k-points, with a search for the band edges): 45 s on 16 vCPUs (Intel Xeon).", "Together these used 17 vCPU-minutes."]}}